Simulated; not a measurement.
{"formula": "HfMoSi", "space_group": "Pnma", "property": "plasma frequency and Fermi velocity", "method": {"name": "r²SCAN", "program": "The DFT code and BoltzTraP2 26.3.1", "known_error": "In our tests on 28 metals, its plasma frequencies missed the measured ones by 13% in the median and were mostly too high, most of all in the magnets Fe and FeSn, at 1.7 and 2.6 times the measured."}, "notes": ["BoltzTraP2 interpolated the bands from 3150 irreducible k-points. The sums over the Fermi surface are at 300 K, without spin–orbit coupling. The plasma frequency is Drude's, unscreened. All electrons are taken to have one mean free path λ, which isn't calculated. Correlations that make electrons heavier are left out."], "structure": {"cell": {"a": 6.928, "b": 3.486, "c": 8.174}, "sites": [["Hf", "4c", 0.044, 0.25, 0.1674], ["Mo", "4c", 0.1338, 0.25, 0.5625], ["Si", "4c", 0.2565, 0.25, 0.8631]], "relaxed_in": "r²SCAN", "starting_structure": "a calculated one from the Materials Project"}, "values": {"plasma_frequency_eV": 3.04, "rms_fermi_velocity_1e5_m_per_s": 3.83, "resistivity_times_mean_free_path_1e-16_ohm_m2": 22.0, "lowest_plasma_frequency_eV": 2.77, "highest_plasma_frequency_eV": 3.22, "resistivity_times_mean_free_path_along_best_axis_1e-16_ohm_m2": 20.2, "resistivity_times_mean_free_path_along_worst_axis_1e-16_ohm_m2": 24.5}, "ground_state": {"method": "r²SCAN", "program": "dft", "energy_above_hull_meV_per_atom": 0, "magnetic_order": "none"}, "notes_on_the_results": {"notes": ["The plasma frequency is 3.22 eV along a, 3.12 along c and 2.77 along b, with a root mean square of 3.04.", "The resistivity times λ is 20.2 × 10⁻¹⁶ Ω m² along a, 21.8 along c and 24.5 along b, with a harmonic mean of 22.0."]}, "run_times": {"this_property": ["r²SCAN single point with band energies, 11 runs (12 atoms, 240 k-points): from 10 s (bands at 75 k-points) to 38 s (bands at 1,232 k-points) on 16 vCPUs (AMD EPYC), summing to 4.0 min.", "BoltzTraP2, band interpolation and Boltzmann transport, 5 runs (12 atoms, 7 bands): from 3 s (75 irreducible k-points) to 54 s (3,150 irreducible k-points) on 4 vCPUs (Intel Xeon), summing to 73 s.", "Together these used 69 vCPU-minutes."]}}